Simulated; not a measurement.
{"formula": "CaNb2O6", "space_group": "Pbcn", "property": "an insulator's optical gap, which is its quasiparticle gap less the exciton's binding", "method": {"name": "G₀W₀ with the Bethe–Salpeter equation, starting from the crystal as relaxed in r²SCAN", "program": "dft", "as_run": ["Optical gap by G₀W₀ and the Bethe–Salpeter equation, in the DFT code, from r²SCAN's states on its structure from r²SCAN. Spin–orbit coupling, phonons and the ions' screening are left out."], "by_quantity": ["optical gap: G₀W₀ and the Bethe–Salpeter equation, for the lowest exciton, which may be dark or indirect"], "in_general": "The lowest singlet exciton's binding energy is taken off G₀W₀'s gap from r²SCAN, which copper can make 1 eV too low. Spin–orbit coupling, phonons and the ions' screening are left out. The result missed 45 measured optical gaps above 3 eV by 0.4 eV on average, against HSE06's 0.8. It was 0.3 eV too high in d⁰ and f⁰ oxides under 5 eV, probably partly because our basis is incomplete, and averaged 0.3 too low above 5 eV. The DFT code calculates the quasiparticle levels and solves the equation. Our own scripts extrapolate both in k-points and basis, subtract the binding from the gap, and use the Wannier–Mott formula for an exciton that is too wide.", "caveats": ["No parameter was fitted to measurement, but r²SCAN is G₀W₀'s usual start here because it came nearest to measured gaps in tests, which may have included this crystal."]}, "notes": ["Optical gap by G₀W₀ and the Bethe–Salpeter equation, in the DFT code, from r²SCAN's states on its structure from r²SCAN. Spin–orbit coupling, phonons and the ions' screening are left out."], "values": {"optical_gap_by_G₀W₀_and_the_Bethe–Salpeter_equation_in_eV": 4.62, "energy_of_the_lowest_direct_exciton_by_G₀W₀_and_the_Bethe–Salpeter_equation_in_eV": 4.72, "excess_of_the_least_direct_gap_over_the_band_gap_by_G₀W₀_before_the_exciton_in_eV": 0.1, "binding_energy_of_the_exciton_that_the_optical_gap_counts_in_eV": 1.17, "band_gap_by_G₀W₀_before_the_exciton_in_eV": 5.79, "is_found_to_have_a_dark_or_weak_lowest_exciton_with_no_bright_line_within_0.4_eV_(counted_as_no_if_its_brightness_isn't_calculated)": false}, "structure": {"cell": {"a": 15.001, "b": 5.784, "c": 5.218}, "sites": [["Ca", "4c", 0, 0.2221, 0.25], ["Nb", "8d", 0.1651, 0.3138, 0.7009], ["O", "8d", 0.0884, 0.0986, 0.5954], ["O", "8d", 0.0997, 0.4304, 0.9916], ["O", "8d", 0.243, 0.3599, 0.3766]], "relaxed_in": "r²SCAN", "starting_structure": "a measured one from the Crystallography Open Database"}, "notes_on_the_results": {"notes": ["Band gap by G₀W₀: 5.79 eV, indirect, from a point near k = (0, 0, 0.32) to Γ. The least direct gap is 5.89 eV, at Γ. Here k is in the reciprocal axes of the conventional cell.", "On r²SCAN's bands, all moved by one shift, the equation binds the lowest singlet exciton by 1.19 eV below the least direct gap, with an electronic permittivity of 4.08 in the random-phase approximation, after numerical corrections to the 1.06 and 1.06 eV that meshes of 40 and 60 k-points give. On G₀W₀'s own levels, by a run on a coarse mesh, that becomes 1.17 eV.", "The lowest singlet is dark, with an oscillator strength under 0.0001 per nm³. It sets the optical gap all the same, since it can still absorb a little, by itself or with a phonon. The first bright line lies about 213 meV above it.", "Optical gap: 4.62 eV, with a numerical error of about 0.10 eV. The binding energy is taken off the band gap, which lies a little under the least direct one."], "on_the_method": {"uncertainty_of_the_calculation": {"optical gap": "0.1 eV"}}}, "run_times": {"this_calculation": ["G₀W₀@r²SCAN quasiparticle energies with their ground state, 3 runs (36 atoms): from 3.1 min (2 k-points, 1,250 bands, 105 eV screening cutoff) to 13 min (2 k-points, 2,323 bands, 165 eV screening cutoff) on 16 vCPUs, summing to 21 min.", "G₀W₀@r²SCAN quasiparticle energies with their ground state, 2 runs (36 atoms): 15 min (18 k-points, 1,172 bands, 100 eV screening cutoff) and 24 min (2 k-points, 4,454 bands, 260 eV screening cutoff) on 60 vCPUs.", "G₀W₀@r²SCAN quasiparticle energies with their ground state (36 atoms, 2 k-points, 1,172 bands, 100 eV screening cutoff): 5.5 min on 4 vCPUs (Intel Xeon).", "r²SCAN single point with band energies (36 atoms, 24 k-points, bands at 6 k-points): 17 s on 4 vCPUs (AMD EPYC).", "r²SCAN single point with band energies, 2 runs (36 atoms, 100 k-points): 25 s (bands at 13 k-points) and 36 s (bands at 53 k-points) on 16 vCPUs (AMD EPYC).", "r²SCAN DFPT permittivity and Born charges with their ground state (36 atoms, 32 k-points): 3.6 min on 16 vCPUs (AMD EPYC).", "BSE@r²SCAN singlet and triplet excitons with their ground state and RPA screening, 4 runs (36 atoms, 31 valence and 12 conduction bands, 364 empty bands in the screening, 50 eV screening cutoff): from 64 s (12 k-points) to 16 min (60 k-points) on 16 vCPUs (AMD EPYC), summing to 28 min.", "BSE@r²SCAN singlet and triplet excitons with their ground state and RPA screening (36 atoms, 12 k-points, 72 valence and 47 conduction bands, 1,186 empty bands in the screening, 110 eV screening cutoff): 3.5 min on 32 vCPUs (AMD EPYC).", "BSE@G₀W₀@r²SCAN singlet exciton with its quasiparticle energies and ground state (36 atoms, 40 k-points, 31 valence and 12 conduction bands, 1,028 empty bands in the screening, 100 eV screening cutoff): 1.9 h on 16 vCPUs (AMD EPYC).", "Together these used 86 vCPU-hours."]}}